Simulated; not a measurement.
{"formula": "La6Zn5Sn", "space_group": "Cmmm", "property": "orbital make-up of the electronic states", "method": {"name": "r²SCAN, with Löwdin's projections of the states", "program": "our DFT code", "known_error": "In our tests on 61 crystals, our DFT code and VASP agreed within 0.05 eV on a centre and 1 point on a share nine times in ten, but another choice of orbitals often changes a share by 10 to 60% of itself, and typically moves a centre by 0.1 eV, or by 0.3 for an early metal's d and 0.7 for a metal's p."}, "notes": ["Our DFT code projects the states on free atoms' orbitals, made orthogonal by Löwdin's method, and our own script averages over energy, so counts and shares are approximate.", "A shell's centre is the mean energy of the middle 80% of its filled states, over all its element's atoms, and its marks are the means around their 10% and 90% points. Its count includes its share of the bonds, so a formally empty shell has one too.", "In our tests against measurement (in arXiv:1505.05245 and arXiv:2007.11150), r²SCAN put the d states of Zn and Cd 1.6 to 3.2 eV too high.", "Energies are from the Fermi level, and states are counted down to −12 eV, or −17 for La 5d, Zn 3d, Sn 5s and Sn 5p. A shell may have gaps between its marks, so its centre is a mean and needn't be a level. Weight in a distant band can pull a mark far out, and the centre too.", "Densities of states are of both spins, and are converged to about 5%, except beside narrow peaks and in dips. Those at the Fermi level are averaged over about 0.1 eV, so beside a steep edge they take in its tail.", "The rest of the states lies in shells that aren't named, such as most elements' outer s, or in no orbital, as between the atoms. Most metals' empty p shells aren't projected on, so their neighbours' counts and shares take in part of that weight.", "The d shell of La is wide enough to take in part of the neighbours' states, so its weight in the filled states and at the Fermi level can be too high.", "The f shell of La is empty in the free atom, so its count is mixed in from other states, and its weight in the filled states and at the Fermi level depends much on the projection.", "These states are calculated without spin–orbit coupling, which would split Sn 5p."], "values": {"filled_shells": {"La 5d": {"electrons_per_atom": 2.6, "centre_eV": -1.56, "lower_mark_eV": -4.6, "upper_mark_eV": -0.1}, "La 4f": {"electrons_per_atom": 0.2, "centre_eV": -0.93, "lower_mark_eV": -3.7, "upper_mark_eV": -0.1}, "Zn 3d": {"electrons_per_atom": 9.9, "centre_eV": -7.12, "lower_mark_eV": -7.2, "upper_mark_eV": -7.0}, "Sn 5s": {"electrons_per_atom": 1.4, "centre_eV": -7.17, "lower_mark_eV": -7.5, "upper_mark_eV": -5.3}, "Sn 5p": {"electrons_per_atom": 2.9, "centre_eV": -1.7, "lower_mark_eV": -3.1, "upper_mark_eV": -0.5}}, "states_at_the_fermi_level_per_eV_per_atom": 1.12, "mean_states_per_eV_per_atom_in_ranges_from_the_fermi_level": {"−1.5 to 0 eV": 0.79, "−0.3 to 0 eV": 1.16, "0 to 0.3 eV": 0.82, "0 to 1.5 eV": 1.02}, "shares_at_the_fermi_level_percent": {"La 5d": 71, "La 4f": 7, "Sn 5p": 5, "Zn 3d": 1, "the rest": 17}, "states_at_the_fermi_level_per_eV_per_atom_of_its_element": {"La 5d": 1.58, "La 4f": 0.15, "Zn 3d": 0.019, "Sn 5s": 0.044, "Sn 5p": 0.65}}, "structure": {"cell": {"a": 5.364, "b": 16.181, "c": 7.584}, "sites": [["La", "4k", 0, 0, 0.2431], ["La", "8n", 0, 0.3309, 0.2404], ["Zn", "2b", 0.5, 0, 0], ["Zn", "4i", 0, 0.1652, 0], ["Zn", "4j", 0, 0.1755, 0.5], ["Sn", "2c", 0.5, 0, 0.5]], "relaxed_in": "r²SCAN", "starting_structure": "a guess, made by putting other elements into a known structure and scaling its cell"}, "ground_state": {"method": "r²SCAN", "program": "our DFT code", "energy_above_hull_meV_per_atom": 41, "magnetic_order": "none"}, "notes_on_the_results": {"notes": ["Within 1.5 eV of the Fermi level the density of states, per eV and atom and averaged over about 0.1 eV, is highest (1.90) at +1.15 eV. Within 1.5 eV of the Fermi level it is lowest (0.28) at +0.60 eV."]}, "run_times": {"this_property": ["Our DFT code, r²SCAN single point with density of states (12 atoms, 245 k-points, 1,521-point k-mesh for the density of states): 63 s on 16 vCPUs (AMD EPYC)."]}}